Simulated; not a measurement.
{"formula": "Pd5Sn", "space_group": "Cmme", "property": "Mössbauer parameters", "of": {"nucleus": "119Sn"}, "method": {"name": "r²SCAN", "program": "dft", "known_error": "In our tests its isomer shifts missed 27 measured ones by 0.12 mm/s on average, and its splittings were typically a quarter off, and too large for tin(II)."}, "notes": ["The parameters are for atoms at rest. Velocities are for the γ ray of 23.87 keV. The splitting has the sign of eQVzz, for the excited level's tabulated quadrupole moment Q of −132 mb (Stone, IAEA, INDC(NDS)-0833, 2021).", "The isomer shift is against CaSnO₃ or SnO₂, from the density at the nucleus by a straight line that is fitted to the measured shifts of 27 sites. How well it ranks similar crystals hasn't been tested.", "Spin–orbit coupling is left out, which can move the gradients at and beside Sn. In our tests it moved some heavy elements' by next to nothing, and Bi's in Bi₂Se₃ by over half."], "values": {"sites": {"Sn": {"isomer_shift_mm_per_s": 1.47, "quadrupole_splitting_mm_per_s": 0.19, "Vzz_1e21_V_per_m2": -2.24, "asymmetry": 0.33, "Vzz_axis": "along b"}}}, "structure": {"cell": {"a": 5.687, "b": 7.662, "c": 8.607}, "sites": [["Pd", "4a", 0.25, 0, 0], ["Pd", "4g", 0, 0.25, 0.1687], ["Pd", "4g", 0, 0.25, 0.4987], ["Pd", "8l", 0.25, 0, 0.3345], ["Sn", "4g", 0, 0.25, 0.8267]], "relaxed_in": "r²SCAN", "starting_structure": "a calculated one, made by putting other elements into a structure from the Materials Project or the Crystallography Open Database and relaxing it with the learned potential PET-OMat"}, "ground_state": {"method": "r²SCAN", "program": "dft", "energy_above_hull_meV_per_atom": 0, "magnetic_order": "none"}, "notes_on_the_results": {"notes": ["By Löwdin's projections, Sn's valence shell holds 1.33 s and 2.57 p electrons, of which the p orbital along the axis of Vzz holds 0.88 electrons, and the two across it 0.85 each on average. These counts move charge from anions to cations, so they compare only between sites with like neighbours, and to about 0.03 electron. In our tests an imbalance of under 0.2 electron followed the gradient poorly. In a few test crystals an s electron was worth about +3.6 mm/s of shift, and a p electron −0.4."]}, "run_times": {"this_property": ["r²SCAN single point with electric field gradients, 2 runs (12 atoms): 12 s (486 k-points) and 20 s (960 k-points) on 16 vCPUs (AMD EPYC).", "r²SCAN single point (12 atoms, 486 k-points): 19 s on 16 vCPUs (AMD EPYC).", "Together these used 14 vCPU-minutes."]}}